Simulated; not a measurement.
{"material": "amorphous Hf₄₉Al₂₉Zr₂₂ oxynitride with 45% N", "nominal_atomic_percent": {"Al": 11.53, "Hf": 19.49, "N": 27.1, "O": 33.12, "Zr": 8.75}, "how_its_cells_were_made": "The learned potential PET-MAD-S 1.6 cooled 6 melts of about 103 atoms (starting temperature 4300 to 4500 K) at 94 to 99 K/ps, with its pressure corrected to DFT's, to 45% of their starting temperature, and then to 300 K in a few ps. VASP, in r²SCAN+rVV10 without spin, then relaxed each glass's atoms and volume at 0 K. Springs kept the hot anions from pairing. So fast a quench leaves more disorder than a real glass has, and the composition may really crystallise or unmix.", "cell": "Number 4 of 6. One cell's values scatter about the glass's.", "atoms_in_the_cell": {"Al": 11, "Hf": 20, "N": 27, "O": 34, "Zr": 9}, "structure": {"method": "A learned potential's quench, last relaxed in r²SCAN+rVV10 by our DFT code.", "cubic_cell_side_angstrom": 10.748, "positions_angstrom": {"Al": [[9.79, 8.04, 8.77], [10.44, 4.1, 9.24], [7.06, 6.73, 7.77], [5.1, 2.31, 10.41], [4.43, 4.96, 0.54], [7.78, 0.78, 0.61], [8.88, 3.11, 6.93], [10.1, 1.73, 2.09], [3.56, 3.07, 5.5], [1.94, 8.84, 9.89], [4.78, 1.77, 3.4]], "Hf": [[9.82, 9.52, 0.8], [2.45, 4.86, 3.36], [10.21, 3.89, 4.24], [5.16, 10.09, 1.26], [7.47, 3.82, 1.95], [8.23, 8.97, 6.38], [5.74, 6.94, 3.5], [6.87, 4.54, 5.43], [7.51, 1.13, 4.54], [8.35, 8.77, 3.33], [4.41, 4.48, 7.84], [4.88, 8.24, 8.71], [3.25, 0.66, 8.59], [0.76, 7.97, 3.83], [2.06, 3.32, 0.14], [1.98, 0.18, 1.43], [7.1, 7.33, 0.3], [5.39, 9.69, 5.77], [5.79, 1.72, 6.98], [3.17, 7.61, 1.8]], "N": [[2.83, 4.64, 6.18], [3.0, 4.42, 1.53], [0.84, 10.2, 10.48], [0.85, 7.83, 8.54], [3.11, 9.33, 8.61], [3.39, 4.49, 9.63], [5.76, 2.89, 8.75], [10.12, 1.77, 6.95], [3.81, 6.57, 7.92], [7.87, 10.1, 1.77], [8.84, 7.11, 7.49], [5.89, 3.78, 0.55], [9.13, 7.81, 10.48], [9.09, 4.61, 5.76], [7.46, 2.55, 5.98], [3.6, 6.5, 3.64], [1.12, 2.66, 5.0], [6.28, 6.37, 9.44], [6.74, 8.6, 4.62], [10.06, 8.08, 2.29], [9.39, 2.02, 3.78], [5.28, 0.87, 4.93], [6.37, 8.38, 7.33], [3.31, 1.62, 10.44], [1.42, 7.31, 5.83], [0.5, 5.06, 10.53], [3.39, 2.26, 7.21]], "O": [[0.63, 2.56, 9.23], [8.65, 2.25, 1.12], [3.95, 0.7, 2.27], [8.97, 0.29, 10.15], [7.41, 7.23, 2.32], [0.91, 9.83, 5.1], [3.36, 9.51, 0.58], [1.45, 0.41, 7.59], [8.94, 10.32, 4.73], [6.73, 4.96, 3.44], [1.37, 6.55, 2.22], [6.5, 2.19, 2.96], [5.2, 3.52, 5.99], [0.99, 2.19, 1.51], [0.6, 5.53, 4.29], [5.59, 6.21, 5.41], [9.49, 4.6, 2.45], [6.7, 5.03, 7.42], [0.51, 4.83, 7.78], [8.84, 3.69, 8.67], [5.01, 6.51, 1.23], [3.63, 8.79, 5.95], [2.02, 9.12, 2.66], [3.71, 3.12, 3.78], [6.09, 0.94, 0.23], [7.17, 0.03, 6.43], [9.57, 7.81, 4.98], [2.51, 7.28, 10.61], [10.75, 0.08, 2.24], [9.67, 9.66, 7.82], [4.9, 8.67, 2.61], [8.11, 5.28, 0.46], [5.01, 0.01, 7.78], [5.85, 8.85, 10.48]], "Zr": [[1.97, 6.07, 9.07], [1.77, 9.05, 6.92], [1.39, 2.95, 7.04], [10.42, 0.62, 8.76], [7.05, 4.43, 9.54], [10.69, 0.86, 5.11], [3.43, 6.6, 5.82], [10.13, 6.17, 1.2], [10.38, 6.31, 6.3]]}}, "density": {"method": "The volume that VASP's r²SCAN+rVV10 gave after the learned potential's quench.", "known_error": "It was 4% from the measured density (root mean square) in 45 oxide glasses and dense films.", "g_per_cm3": 7.5}, "thermal_conductivity": {"method": "Calculated by the harmonic theory of Allen and Feldman, in r²SCAN+rVV10 without spin, by our plane-wave PAW DFT code. That relaxed the cell's atoms again at its volume, to 0.003 eV/Å, and found its force constants by perturbation theory, at 500 eV and Γ. They were interpolated to 4×4×4 wavevectors, with the long-ranged forces of the Born charges. A mode's diffusivity sums its couplings to the others by the heat flux, and we gave that sum's delta function a Gaussian's standard deviation of 1.2 meV, which is four spacings of the lower half of the modes. The modes have Bose–Einstein statistics, and the structure is frozen at every temperature. Anharmonicity, the long free paths of sound waves, any electrons' heat and a film's interfaces are left out.", "known_error": "It usually reads low, and it failed its check on films. For about 55 bulk oxide glasses at room temperature, it gave a median 0.8 of the measured value, and 0.65 to 1.1 for eight in ten. About a quarter of those were measured as diffusivities, which we multiplied by our own heat capacities. For 19 oxide and nitride films the median was 0.8 too, but that range was 0.5 to 1.6, and it predicted the changes between one laboratory's films no better than assuming none. In–Zn and In–Ga–Zn oxides read 0.45 to 0.75, and no oxide of Hf or Zr could be checked. Other temperatures are nearly unchecked, and the cold values can be much lower still, as Si₃N₄'s was at 100 K.", "at_300_k_w_per_m_k": 0.831, "along_x_y_and_z_at_300_k_w_per_m_k": [0.836, 0.822, 0.835], "by_temperature_w_per_m_k": {"100 K": 0.362, "150 K": 0.527, "200 K": 0.658, "250 K": 0.758, "300 K": 0.831, "400 K": 0.925, "500 K": 0.978, "600 K": 1.01}}, "dielectric_response": {"method": "Perturbation theory in r²SCAN+rVV10 by our DFT code, on a shifted 2×2×2 mesh, with the ions' part from the harmonic modes at Γ. One soft mode can dominate that part in a cell.", "known_error": "These weren't themselves checked against measurements. In 356 oxide cells both constants were a median 2% above those of a method in VASP, whose static constant erred by about 25% against measured oxides. That one was 1.6 to 1.8 times too high for five of nine films with much La or Zr, and only 0.4 to 0.6 of the four highest measured constants, those of Nb₂O₅, SrTa₂O₆, LaLuO₃ and a bismuth borate.", "electronic_dielectric_constant": 5.52, "static_dielectric_constant": 23.7, "mean_born_charges_e": {"Al": 2.82, "Hf": 4.91, "N": -3.18, "O": -2.59, "Zr": 4.95}}, "run_times": ["r²SCAN+rVV10 relaxation, perturbation theory with a field and Allen–Feldman sums in our DFT code (101 atoms): 746 s on 16 vCPUs (AMD EPYC)."]}